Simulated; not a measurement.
{"formula": "ErPdTl", "space_group": "P-62m", "property": "surface energy and work function", "of": {"face": "(1 0 -1 0)", "terminations": ["ErPdTl, with Tl at 1.84 Å beneath it as cut", "Tl, with Pd at 0.41 Å beneath it as cut"]}, "method": {"name": "r²SCAN on a slab", "program": "our DFT code", "known_error": "In our r²SCAN tests, work functions were 0.2 eV too low on average and up to 0.7 (37 faces of 16 crystals), and five elements' mean surface energies within 21% of measurement; compounds' are untested."}, "notes": ["The surface stress is rough: in our test on one face of a metal, it went from 0.8 to 1.9 N/m with the mesh and the thickness.", "The slab's two sides differ, so its energy and stress are their means, and any pair of numbers is in the order of the terminations.", "The slab is bare and stoichiometric. A learned potential (PET-OMat) chose its cut and starting positions, from which r²SCAN relaxed it, with its middle held. A reconstruction may have been missed, and no other thickness was tried.", "The values leave out spin–orbit coupling.", "The remaining notes are on the crystal's structure and ground state.", "Er is calculated as trivalent, with its 4f electrons held in the core, so their moment and levels are left out. Its PAW file is pslibrary's, regenerated with an added f projector that was set by agreement with VASP.", "The ground state's values with spin–orbit coupling are our DFT code's without it, plus the changes that VASP finds in r²SCAN, since our DFT code can't add it with our PAW files that hold 4f electrons in the core."], "caution": "The crystal's structure or ground state is in some doubt; see the notes after the results.", "structure": {"cell": {"a": 7.827, "c": 3.647}, "sites": [["Er", "3f", 0.3995, 0, 0], ["Pd", "1a", 0, 0, 0], ["Pd", "2d", "1/3", "2/3", 0.5], ["Tl", "3g", 0.7278, 0, 0.5]], "relaxed_in": "r²SCAN", "starting_structure": "a measured one from the Crystallography Open Database", "slab": {"atoms": 18, "thickness_A": 13.6, "surface_cell": {"a": 3.65, "b": 7.83, "gamma": 90.0}}}, "values": {"mean_surface_energy_J_per_m2": 1.21, "work_function_eV": [3.88, 4.28], "mean_tensile_surface_stress_averaged_over_directions_N_per_m": 1.2, "outer_atoms_move_out_from_slab_middle_A": [{"Er": -0.29, "Pd": -0.18, "Tl": 0.41}, {"Tl": 0.26}]}, "ground_state": {"method": "r²SCAN", "program": "our DFT code", "energy_above_hull_meV_per_atom": 0, "magnetic_order_without_4f_moments": "none"}, "notes_on_the_results": {"notes": ["The cut breaks 14.0 Er–Tl (3.31 Å), 10.5 Er–Pd (3.01 to 3.13 Å) and 10.5 Pd–Tl (2.80 to 2.88 Å) bonds per nm², for the two new faces together.", "Another cut of this face gives 1.16 J/m².", "The remaining notes are on the crystal's structure and ground state.", "Learned potentials relaxed some other structures of this formula and put them higher, and DFT didn't calculate them, so one may still be lower."]}, "run_times": {"this_property": ["The learned potential PET-OMat, first guess at the structure, which DFT may not use (9 atoms): 8 s on 4 vCPUs (AMD EPYC).", "The learned potential PET-OMat, screening and relaxations of candidate slabs, 3 runs (at most 112 atoms): from 65 s (1 face) to 3.9 min (10 faces) on 16 vCPUs, summing to 6.1 min.", "Our DFT code, r²SCAN relaxation in a fixed cell, 5 runs (cell with vacuum): from 31 s (27 atoms, 30 k-points, 4 steps) to 6.2 min (72 atoms, 15 k-points, 5 steps) on 16 vCPUs, summing to 14 min.", "Our DFT code, r²SCAN relaxation in a fixed cell (36 atoms, 30 k-points, cell with vacuum, 5 steps): 5.6 min on 4 vCPUs (Intel Xeon 6975P-C).", "Our DFT code, r²SCAN single point, 5 runs: from 97 s (9 atoms, 1,020 k-points) to 8.8 min (36 atoms, 60 k-points, cell with vacuum) on 4 vCPUs, summing to 18 min.", "Our DFT code, r²SCAN single point, 6 runs: from 35 s (18 atoms, 105 k-points, cell with vacuum) to 5.5 min (72 atoms, 28 k-points, cell with vacuum) on 16 vCPUs, summing to 11 min.", "Together these used 9.8 vCPU-hours.", "These runs were for 6 cuts of its faces together."]}}